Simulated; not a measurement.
{"formula": "LiF", "space_group": "Fm-3m", "property": "the electronic and static permittivities, Born charges and optical vibrations at Γ", "method": {"name": "the dielectric response, starting from the crystal as relaxed in PBE0", "program": "our DFT code", "run_in": "PBE0", "as_run": ["Our DFT code calculated the response to a field and the vibrations at Γ by perturbation theory in PBE0, for the relaxed crystal."], "by_quantity": ["birefringence: PBE0, of the electrons alone, at long wavelengths; in size", "refractive index: PBE0, of the electrons alone, at long wavelengths"], "in_general": "Perturbation theory gives the electronic permittivity and, except in most magnets, the Born charges. Where it can't take the ground state's functional, another stands in. Harmonic vibrations give the ions' part. Against measurements, r²SCAN's electronic permittivity was typically 5% off (HSE06's 2%), at worst 31% high or 66% low, and the top frequency 3%. Across 120 crystals, r²SCAN's static permittivity was typically 4% off below 20, and 21% above. Our DFT code gives the electrons' response and force constants. A repeat uses VASP. Our own scripts take slopes where runs give only forces or Berry phases, impose symmetry and sum rules, find the modes, and apply Gonze and Lee's formulas."}, "notes": ["Our DFT code calculated the response to a field and the vibrations at Γ by perturbation theory in PBE0, for the relaxed crystal."], "values": {"electronic_permittivity": 1.96, "static_permittivity": 9.9, "refractive_index": 1.401, "birefringence": 0, "lowest_optical_vibration_at_Γ_in_cm⁻¹": 290, "highest_vibration_at_Γ_without_the_longitudinal_shift_in_cm⁻¹": 290, "highest_vibration_at_Γ_with_the_longitudinal_shift_in_cm⁻¹": 651}, "structure": {"cell": {"a": 4.009}, "sites": [["Li", "4a", 0, 0, 0], ["F", "4b", 0.5, 0.5, 0.5]], "relaxed_in": "PBE0", "starting_structure": "a measured one from the Crystallography Open Database"}, "notes_on_the_results": {"notes": ["Electronic permittivity ε∞, with the ions held: 1.96. Well below the gap and above the vibrations, the mean gives a refractive index of 1.401.", "Born charges in e, as means over directions: Li +1.05, F −1.05.", "Static permittivity, with the ions free and the cell held: 9.89. The ions' part comes from the vibration at 290 cm⁻¹, whose kinetic energy is 73% Li and 27% F.", "Optical vibrations at Γ, without the longitudinal shift, in cm⁻¹: 290* (×3). Those marked * are infrared-active. With the field that a long polar wave brings, the highest frequency in any direction is 651 cm⁻¹."]}, "run_times": {"this_calculation": ["Our DFT code, PBE0 DFPT Γ-point phonons with their ground state (2 atoms, 8×8×8 k-mesh): 16 s on 16 vCPUs (Intel Xeon).", "Our DFT code, PBE0 single point (2 atoms, 5×5×5 k-mesh): 3 s on 16 vCPUs (Intel Xeon).", "Our DFT code, PBE0 DFPT permittivity and Born charges with their ground state (2 atoms, 5×5×5 k-mesh): 2 s on 16 vCPUs (Intel Xeon).", "Together these used 5.6 vCPU-minutes."]}}